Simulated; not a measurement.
{"material": "amorphous B₀.₈Ge₀.₂O₁.₆ on Si", "family": "amorphous insulators on silicon, germanium and other cubic channels", "design": {"channel": "Si", "host": "B", "guest": "Ge", "share": 0.2, "nitrogen": 0}, "what": "one periodic stack of amorphous B₀.₈Ge₀.₂O₁.₆ and Si(001), with two interfaces", "formula": "B44Ge11O104Si88", "method": "A stack is periodic, with two abrupt interfaces on Si(001), and has no native oxide, interlayer, hydrogen or fixed charge. The insulator has just enough extra anions to take the electrons of the faces' cut bonds. The insulator was melted and quenched between the faces by the learned potential PET-MAD, with every mass set to 25 u, under restraints that keep the channel whole, its back bonds free of anions, the anions apart and the film unpolarised. Then r²SCAN relaxed it for up to about eight steps at one k-point, with the channel's inner planes held, and lined up the two sides by the potentials at their atoms. The insulator's edges are medians over 6 cells of the glass alone, which PET-MAD quenched and r²SCAN relaxed. They are from PBE0 with 1/ε∞ of exact exchange, in one snapshot of PET-MAD's zero-point and 300 K vibrations. The channel's edges are HSE06's at r²SCAN's lattice, with the valence edge raised as spin–orbit coupling raises r²SCAN's. The code is our DFT code, but for the channel's lattice and spin–orbit shift and the glass's ε∞, which are VASP's.", "check_against_measurements": {"summary": "This method failed its check, against internal photoemission from one group on 12 channels and photoemission from seven groups on silicon. Between channels, a change in the insulator's conduction edge over the channel's valence edge was 0.68 eV off (root mean square), where 0.5 was allowed and predicting no change gives 0.70. A change of insulator was 0.69 eV off for electrons, against 0.64, and 0.87 for holes, against 0.92. Without silica, both were about twice as far off as predicting no change. Against internal photoemission, the conduction edges of insulators other than silica lay 0.5 eV too low on silicon, on average, and 0.5 eV too high on germanium. Barriers for holes were 0.7 eV too high on average, and Al₂O₃'s and HfO₂'s on silicon 0.9 to 2.3 eV too high. Nine of the alloy channels weren't compared, SiGe among them. The channel's gap, which the barrier for electrons subtracts, is unchecked, as are the density, the permittivity and the bonds.", "properties": {}}, "caveats": ["The potential feels no long-range field, and it sets where the ions near the interface end up, and so the interface's dipole. Melting eight pairs again in r²SCAN moved their mean barriers by up to 0.7 eV, and the standard errors leave that out.", "A stack has a gap if r²SCAN gives it over 0.3 eV at its one k-point. The others are averaged in, and the mean is unsound if they are the majority.", "By our own rule, a cell is partly crystallised if its cations' strongest Bragg peak is over half a perfect crystal's. Glassy ones have 0.15 to 0.4 of it, and some lie between.", "The hybrid's gaps of these glasses can miss those of real films by about 2 eV either way. Silica's is 9.9 eV against a measured 8.9 (Afanas'ev and Stesmans, 2000)."], "this_stack": {"electron_barrier_ev": 3.52, "hole_barrier_ev": 4.808, "r2scan_gap_at_one_k_point_ev": 0.427}, "mean_of_all_stacks": {"electron_barrier_ev": null, "hole_barrier_ev": null, "percent_with_a_gap": 40.0}, "partly_crystallised": false, "strongest_bragg_peak_of_the_cations": 0.138, "mean_atom_of_the_channel_faces": {"bonds_to_insulator_anions": 2.188, "bonds_to_insulator_cations": 0.0, "bonds_along_the_face": 0.0, "share_with_under_four_bonds": 0.0}, "largest_force_left_ev_angstrom": 0.308, "quench_ps": 13.8, "structure_from_learned_potential": {"lattice_angstrom": [[10.88, 0.0, 0.0], [0.0, 10.88, 0.0], [0.0, 0.0, 34.963]], "sites_fractional": [["Si", 0.9828, 0.9752, 0.3864], ["Si", 0.2768, 0.2592, 0.3904], ["Si", 0.9645, 0.4794, 0.3866], ["Si", 0.2814, 0.7795, 0.3884], ["Si", 0.4876, 0.9848, 0.3827], ["Si", 0.7672, 0.2635, 0.3894], ["Si", 0.4354, 0.4988, 0.4062], ["Si", 0.7705, 0.7778, 0.3988], ["Si", 0.1242, 0.3707, 0.3539], ["Si", 0.3736, 0.1248, 0.3469], ["Si", 0.129, 0.8724, 0.3496], ["Si", 0.3766, 0.6194, 0.3523], ["Si", 0.6365, 0.3627, 0.3463], ["Si", 0.8703, 0.1187, 0.3498], ["Si", 0.6326, 0.8652, 0.3493], ["Si", 0.8695, 0.6316, 0.3493], ["Si", 0.0007, 0.2473, 0.3127], ["Si", 0.2473, 0.9999, 0.3101], ["Si", 0.0021, 0.7475, 0.3111], ["Si", 0.2459, 0.4984, 0.3131], ["Si", 0.4999, 0.2499, 0.3101], ["Si", 0.7466, 0.9979, 0.3104], ["Si", 0.5012, 0.7441, 0.3119], ["Si", 0.7496, 0.5032, 0.311], ["Si", 0.125, 0.125, 0.2723], ["Si", 0.375, 0.375, 0.2723], ["Si", 0.125, 0.625, 0.2723], ["Si", 0.375, 0.875, 0.2723], ["Si", 0.625, 0.125, 0.2723], ["Si", 0.875, 0.375, 0.2723], ["Si", 0.625, 0.625, 0.2723], ["Si", 0.875, 0.875, 0.2723], ["Si", 0.0, 0.0, 0.2334], ["Si", 0.25, 0.25, 0.2334], ["Si", 0.0, 0.5, 0.2334], ["Si", 0.25, 0.75, 0.2334], ["Si", 0.5, 0.0, 0.2334], ["Si", 0.75, 0.25, 0.2334], ["Si", 0.5, 0.5, 0.2334], ["Si", 0.75, 0.75, 0.2334], ["Si", 0.125, 0.375, 0.1945], ["Si", 0.375, 0.125, 0.1945], ["Si", 0.125, 0.875, 0.1945], ["Si", 0.375, 0.625, 0.1945], ["Si", 0.625, 0.375, 0.1945], ["Si", 0.875, 0.125, 0.1945], ["Si", 0.625, 0.875, 0.1945], ["Si", 0.875, 0.625, 0.1945], ["Si", 0.0, 0.25, 0.1556], ["Si", 0.25, 0.0, 0.1556], ["Si", 0.0, 0.75, 0.1556], ["Si", 0.25, 0.5, 0.1556], ["Si", 0.5, 0.25, 0.1556], ["Si", 0.75, 0.0, 0.1556], ["Si", 0.5, 0.75, 0.1556], ["Si", 0.75, 0.5, 0.1556], ["Si", 0.125, 0.125, 0.1167], ["Si", 0.375, 0.375, 0.1167], ["Si", 0.125, 0.625, 0.1167], ["Si", 0.375, 0.875, 0.1167], ["Si", 0.625, 0.125, 0.1167], ["Si", 0.875, 0.375, 0.1167], ["Si", 0.625, 0.625, 0.1167], ["Si", 0.875, 0.875, 0.1167], ["Si", 0.9924, 0.0079, 0.0802], ["Si", 0.2542, 0.2448, 0.0761], ["Si", 0.0019, 0.4991, 0.0768], ["Si", 0.249, 0.7522, 0.0783], ["Si", 0.4997, 0.9936, 0.0743], ["Si", 0.7465, 0.2545, 0.0764], ["Si", 0.4999, 0.5028, 0.0784], ["Si", 0.7498, 0.7463, 0.0765], ["Si", 0.1248, 0.3713, 0.0382], ["Si", 0.3772, 0.1189, 0.0335], ["Si", 0.1206, 0.8855, 0.0446], ["Si", 0.3674, 0.6195, 0.0417], ["Si", 0.6236, 0.3847, 0.0376], ["Si", 0.8686, 0.1236, 0.0384], ["Si", 0.6147, 0.8529, 0.0347], ["Si", 0.8817, 0.6262, 0.0374], ["Si", 0.0169, 0.2256, 0.0002], ["Si", 0.2155, 0.0125, 0.9992], ["Si", 0.9888, 0.7825, 0.0035], ["Si", 0.2707, 0.4768, 0.0006], ["Si", 0.4864, 0.2738, 0.9983], ["Si", 0.767, 0.9704, 0.0014], ["Si", 0.5639, 0.7391, 0.9732], ["Si", 0.7425, 0.5207, 0.9977], ["O", 0.4323, 0.4479, 0.9142], ["O", 0.7119, 0.1049, 0.6826], ["O", 0.3846, 0.8856, 0.3988], ["O", 0.0518, 0.0671, 0.4164], ["B", 0.7847, 0.6873, 0.8264], ["B", 0.6591, 0.3649, 0.8197], ["Ge", 0.8917, 0.2552, 0.6464], ["O", 0.6067, 0.4454, 0.7943], ["B", 0.1769, 0.0787, 0.8339], ["O", 0.3643, 0.0405, 0.4999], ["O", 0.2361, 0.7305, 0.4306], ["Ge", 0.9894, 0.1371, 0.5753], ["O", 0.41, 0.2917, 0.767], ["O", 0.7703, 0.3937, 0.8353], ["O", 0.8621, 0.5918, 0.8197], ["B", 0.2016, 0.8053, 0.6529], ["O", 0.3924, 0.5531, 0.7658], ["O", 0.9369, 0.9756, 0.7997], ["B", 0.1361, 0.8483, 0.9449], ["O", 0.1788, 0.9993, 0.4651], ["O", 0.8792, 0.8764, 0.9896], ["O", 0.2367, 0.1767, 0.4278], ["Ge", 0.3473, 0.703, 0.5991], ["B", 0.8928, 0.3713, 0.9449], ["O", 0.346, 0.38, 0.5496], ["B", 0.618, 0.1757, 0.8588], ["O", 0.6968, 0.5195, 0.6042], ["B", 0.0906, 0.4366, 0.5051], ["O", 0.9768, 0.4313, 0.8457], ["O", 0.478, 0.6979, 0.8674], ["B", 0.0398, 0.4997, 0.4602], ["O", 0.8176, 0.8018, 0.8142], ["O", 0.5939, 0.8479, 0.9433], ["O", 0.9631, 0.2806, 0.9607], ["O", 0.4061, 0.2269, 0.9104], ["Ge", 0.3601, 0.8806, 0.7972], ["O", 0.6179, 0.2184, 0.8948], ["O", 0.5611, 0.7966, 0.4952], ["O", 0.5824, 0.5083, 0.4153], ["O", 0.9725, 0.8631, 0.8571], ["Ge", 0.4924, 0.4269, 0.7604], ["O", 0.7127, 0.2038, 0.4287], ["B", 0.4587, 0.1014, 0.685], ["O", 0.1022, 0.8556, 0.9084], ["B", 0.2646, 0.968, 0.4919], ["O", 0.7251, 0.8088, 0.5653], ["O", 0.8676, 0.3703, 0.4002], ["O", 0.2473, 0.306, 0.6361], ["O", 0.8997, 0.8595, 0.4025], ["O", 0.6751, 0.667, 0.8443], ["O", 0.0947, 0.0302, 0.7377], ["O", 0.5888, 0.3989, 0.6491], ["B", 0.8255, 0.0969, 0.6999], ["O", 0.3676, 0.5605, 0.4426], ["O", 0.6092, 0.2535, 0.8275], ["B", 0.2595, 0.7423, 0.5214], ["O", 0.119, 0.1227, 0.9878], ["O", 0.4649, 0.2151, 0.5243], ["O", 0.5709, 0.8525, 0.8284], ["B", 0.3541, 0.7277, 0.866], ["O", 0.7496, 0.6455, 0.4222], ["O", 0.436, 0.5712, 0.6041], ["O", 0.1292, 0.4099, 0.4672], ["O", 0.8613, 0.1452, 0.6119], ["O", 0.1918, 0.0203, 0.7986], ["O", 0.3014, 0.8038, 0.8406], ["B", 0.6525, 0.5857, 0.4386], ["B", 0.9092, 0.8802, 0.8239], ["O", 0.1255, 0.8068, 0.6836], ["O", 0.0459, 0.5635, 0.705], ["B", 0.242, 0.3246, 0.5369], ["O", 0.109, 0.3662, 0.686], ["O", 0.2738, 0.1387, 0.7461], ["O", 0.5585, 0.2381, 0.9606], ["O", 0.6674, 0.6306, 0.9756], ["B", 0.3588, 0.1539, 0.5157], ["B", 0.9843, 0.3679, 0.8794], ["O", 0.8006, 0.001, 0.5575], ["O", 0.6555, 0.0524, 0.4743], ["O", 0.9997, 0.5247, 0.4973], ["B", 0.1842, 0.2773, 0.8671], ["O", 0.2539, 0.7051, 0.5585], ["Ge", 0.0925, 0.7083, 0.7215], ["B", 0.2782, 0.565, 0.7501], ["B", 0.3723, 0.3417, 0.9015], ["Ge", 0.6879, 0.9451, 0.5925], ["O", 0.1086, 0.0407, 0.5982], ["O", 0.5704, 0.4395, 0.7162], ["O", 0.0365, 0.2962, 0.6266], ["O", 0.7055, 0.0247, 0.9628], ["O", 0.4022, 0.3655, 0.6802], ["O", 0.627, 0.0507, 0.8512], ["B", 0.5757, 0.7428, 0.8472], ["O", 0.7093, 0.9317, 0.6412], ["O", 0.9805, 0.7878, 0.7464], ["O", 0.5555, 0.6342, 0.5393], ["B", 0.7879, 0.8857, 0.5407], ["B", 0.2911, 0.6503, 0.4556], ["O", 0.2314, 0.5332, 0.9595], ["O", 0.2691, 0.3608, 0.8792], ["O", 0.6246, 0.5934, 0.4764], ["B", 0.3874, 0.1907, 0.746], ["Ge", 0.6751, 0.8924, 0.4759], ["O", 0.3853, 0.3582, 0.4028], ["O", 0.9019, 0.3995, 0.9075], ["O", 0.327, 0.0156, 0.5856], ["B", 0.1321, 0.3261, 0.6498], ["O", 0.5194, 0.0472, 0.9275], ["O", 0.2328, 0.9128, 0.6364], ["B", 0.6994, 0.4363, 0.634], ["O", 0.1339, 0.3908, 0.5377], ["B", 0.0724, 0.9122, 0.8752], ["O", 0.0774, 0.7589, 0.9668], ["B", 0.1579, 0.083, 0.4372], ["Ge", 0.9643, 0.9475, 0.7514], ["B", 0.1251, 0.466, 0.7086], ["O", 0.2502, 0.6966, 0.6392], ["O", 0.272, 0.6525, 0.494], ["O", 0.0704, 0.2793, 0.884], ["O", 0.3727, 0.371, 0.992], ["O", 0.909, 0.1871, 0.692], ["B", 0.865, 0.4746, 0.8334], ["O", 0.8089, 0.8632, 0.5027], ["Ge", 0.3517, 0.5792, 0.928], ["B", 0.543, 0.9775, 0.8343], ["O", 0.2497, 0.8622, 0.5115], ["B", 0.1865, 0.067, 0.7614], ["O", 0.2091, 0.1984, 0.8376], ["O", 0.8438, 0.9984, 0.723], ["O", 0.2244, 0.6794, 0.7493], ["B", 0.527, 0.1832, 0.9233], ["O", 0.4378, 0.6733, 0.9599], ["O", 0.6821, 0.8621, 0.4271], ["O", 0.4736, 0.1391, 0.7217], ["B", 0.6368, 0.1087, 0.4398], ["O", 0.5448, 0.014, 0.5824], ["O", 0.1346, 0.0145, 0.8642], ["O", 0.224, 0.9253, 0.961], ["O", 0.2453, 0.2091, 0.5216], ["B", 0.345, 0.2778, 0.6589], ["O", 0.4336, 0.0156, 0.8205], ["O", 0.0072, 0.5472, 0.4263], ["O", 0.5611, 0.3795, 0.5566], ["B", 0.649, 0.0113, 0.6657], ["B", 0.436, 0.9526, 0.5895], ["O", 0.2204, 0.4648, 0.7343], ["O", 0.8132, 0.4376, 0.9668], ["B", 0.6037, 0.9768, 0.9437], ["O", 0.8079, 0.391, 0.6465], ["O", 0.5251, 0.0055, 0.6697], ["B", 0.219, 0.9924, 0.6062], ["Ge", 0.5628, 0.528, 0.5766], ["O", 0.2822, 0.6699, 0.8933], ["O", 0.544, 0.0731, 0.4158], ["B", 0.5841, 0.6738, 0.504], ["B", 0.4584, 0.324, 0.5438], ["O", 0.4474, 0.8293, 0.5976], ["B", 0.5231, 0.401, 0.6823], ["O", 0.3806, 0.1578, 0.6598]]}, "structure_after_r2scan": {"lattice_angstrom": [[10.88, 0.0, 0.0], [0.0, 10.88, 0.0], [0.0, 0.0, 34.963]], "sites_fractional": [["Si", 0.9838, 0.9752, 0.387], ["Si", 0.2732, 0.2618, 0.3911], ["Si", 0.962, 0.4791, 0.3876], ["Si", 0.2775, 0.7827, 0.3874], ["Si", 0.4827, 0.9876, 0.3837], ["Si", 0.7641, 0.2651, 0.39], ["Si", 0.4283, 0.504, 0.4074], ["Si", 0.7681, 0.7817, 0.3983], ["Si", 0.1217, 0.3722, 0.3549], ["Si", 0.3713, 0.1279, 0.3477], ["Si", 0.127, 0.8749, 0.3483], ["Si", 0.3751, 0.6208, 0.3519], ["Si", 0.6349, 0.3646, 0.3463], ["Si", 0.8699, 0.1205, 0.3503], ["Si", 0.6303, 0.8697, 0.3515], ["Si", 0.8688, 0.6333, 0.3509], ["Si", 0.0007, 0.2482, 0.3128], ["Si", 0.2483, 0.0014, 0.3099], ["Si", 0.0004, 0.746, 0.3111], ["Si", 0.245, 0.4974, 0.3132], ["Si", 0.4989, 0.2499, 0.3104], ["Si", 0.7458, 0.9977, 0.3111], ["Si", 0.503, 0.7467, 0.3125], ["Si", 0.7507, 0.5054, 0.3115], ["Si", 0.125, 0.125, 0.2723], ["Si", 0.375, 0.375, 0.2723], ["Si", 0.125, 0.625, 0.2723], ["Si", 0.375, 0.875, 0.2723], ["Si", 0.625, 0.125, 0.2723], ["Si", 0.875, 0.375, 0.2723], ["Si", 0.625, 0.625, 0.2723], ["Si", 0.875, 0.875, 0.2723], ["Si", 0.0, 0.0, 0.2334], ["Si", 0.25, 0.25, 0.2334], ["Si", 0.0, 0.5, 0.2334], ["Si", 0.25, 0.75, 0.2334], ["Si", 0.5, 0.0, 0.2334], ["Si", 0.75, 0.25, 0.2334], ["Si", 0.5, 0.5, 0.2334], ["Si", 0.75, 0.75, 0.2334], ["Si", 0.125, 0.375, 0.1945], ["Si", 0.375, 0.125, 0.1945], ["Si", 0.125, 0.875, 0.1945], ["Si", 0.375, 0.625, 0.1945], ["Si", 0.625, 0.375, 0.1945], ["Si", 0.875, 0.125, 0.1945], ["Si", 0.625, 0.875, 0.1945], ["Si", 0.875, 0.625, 0.1945], ["Si", 0.0, 0.25, 0.1556], ["Si", 0.25, 0.0, 0.1556], ["Si", 0.0, 0.75, 0.1556], ["Si", 0.25, 0.5, 0.1556], ["Si", 0.5, 0.25, 0.1556], ["Si", 0.75, 0.0, 0.1556], ["Si", 0.5, 0.75, 0.1556], ["Si", 0.75, 0.5, 0.1556], ["Si", 0.125, 0.125, 0.1167], ["Si", 0.375, 0.375, 0.1167], ["Si", 0.125, 0.625, 0.1167], ["Si", 0.375, 0.875, 0.1167], ["Si", 0.625, 0.125, 0.1167], ["Si", 0.875, 0.375, 0.1167], ["Si", 0.625, 0.625, 0.1167], ["Si", 0.875, 0.875, 0.1167], ["Si", 0.9914, 0.0088, 0.0802], ["Si", 0.2537, 0.2429, 0.077], ["Si", 0.0, 0.4998, 0.0776], ["Si", 0.251, 0.753, 0.0767], ["Si", 0.4978, 0.998, 0.0763], ["Si", 0.7458, 0.2557, 0.0769], ["Si", 0.4977, 0.5079, 0.0776], ["Si", 0.7561, 0.7438, 0.0785], ["Si", 0.1162, 0.3639, 0.0407], ["Si", 0.3756, 0.1177, 0.0342], ["Si", 0.12, 0.8871, 0.0445], ["Si", 0.3653, 0.6193, 0.0356], ["Si", 0.6217, 0.3871, 0.0392], ["Si", 0.8657, 0.1248, 0.0384], ["Si", 0.625, 0.8627, 0.0415], ["Si", 0.8835, 0.6265, 0.0372], ["Si", 0.0118, 0.2264, 0.001], ["Si", 0.2116, 0.0167, 0.9998], ["Si", 0.9902, 0.7838, 0.0037], ["Si", 0.2617, 0.4612, 0.0043], ["Si", 0.4865, 0.2728, 0.0013], ["Si", 0.7683, 0.9692, 0.0032], ["Si", 0.5617, 0.7531, 0.9876], ["Si", 0.7352, 0.5257, 0.0003], ["O", 0.4558, 0.4754, 0.9258], ["O", 0.7222, 0.1234, 0.6876], ["O", 0.3804, 0.8867, 0.3995], ["O", 0.0519, 0.0583, 0.4195], ["B", 0.8042, 0.733, 0.8301], ["B", 0.6978, 0.4078, 0.8237], ["Ge", 0.9175, 0.2973, 0.6425], ["O", 0.6481, 0.4853, 0.7966], ["B", 0.1889, 0.1152, 0.8458], ["O", 0.3656, 0.0615, 0.5033], ["O", 0.2253, 0.7337, 0.4287], ["Ge", 0.9471, 0.1478, 0.5643], ["O", 0.4577, 0.3327, 0.7725], ["O", 0.8104, 0.4363, 0.8386], ["O", 0.8874, 0.6419, 0.8248], ["B", 0.1866, 0.8345, 0.6483], ["O", 0.44, 0.5924, 0.7621], ["O", 0.9367, 0.0244, 0.7981], ["B", 0.1339, 0.856, 0.9453], ["O", 0.1893, 0.9985, 0.4668], ["O", 0.8785, 0.8755, 0.99], ["O", 0.234, 0.1765, 0.428], ["Ge", 0.3434, 0.726, 0.6], ["B", 0.8903, 0.3866, 0.9483], ["O", 0.3315, 0.3943, 0.5567], ["B", 0.6461, 0.2115, 0.8629], ["O", 0.7061, 0.5517, 0.6004], ["B", 0.0783, 0.4442, 0.5076], ["O", 0.0066, 0.4942, 0.8563], ["O", 0.5063, 0.7294, 0.8784], ["B", 0.0299, 0.5026, 0.4619], ["O", 0.8257, 0.8457, 0.8142], ["O", 0.5482, 0.8556, 0.954], ["O", 0.9588, 0.2921, 0.9629], ["O", 0.429, 0.2548, 0.9122], ["Ge", 0.3717, 0.9093, 0.8113], ["O", 0.6405, 0.2357, 0.9005], ["O", 0.5527, 0.8028, 0.4931], ["O", 0.5747, 0.5113, 0.4173], ["O", 0.9772, 0.9149, 0.8563], ["Ge", 0.5384, 0.4641, 0.7612], ["O", 0.7068, 0.2036, 0.4286], ["B", 0.4607, 0.1085, 0.7026], ["O", 0.0876, 0.8709, 0.91], ["B", 0.2756, 0.9785, 0.4944], ["O", 0.6761, 0.8338, 0.5699], ["O", 0.8644, 0.3708, 0.4016], ["O", 0.2769, 0.3319, 0.6505], ["O", 0.9024, 0.8585, 0.4016], ["O", 0.7004, 0.7092, 0.8512], ["O", 0.1239, 0.091, 0.746], ["O", 0.6228, 0.4308, 0.6497], ["B", 0.845, 0.126, 0.6974], ["O", 0.3607, 0.5686, 0.4437], ["O", 0.6444, 0.3012, 0.8349], ["B", 0.2631, 0.7508, 0.5216], ["O", 0.1154, 0.1265, 0.9875], ["O", 0.4576, 0.2365, 0.5301], ["O", 0.5812, 0.8877, 0.8374], ["B", 0.386, 0.7679, 0.8819], ["O", 0.7393, 0.6524, 0.423], ["O", 0.4464, 0.6075, 0.6095], ["O", 0.1236, 0.4186, 0.4704], ["O", 0.865, 0.1985, 0.6076], ["O", 0.1938, 0.0601, 0.81], ["O", 0.3269, 0.8451, 0.8586], ["B", 0.6452, 0.5907, 0.4396], ["B", 0.9147, 0.9291, 0.8229], ["O", 0.1477, 0.8589, 0.6846], ["O", 0.078, 0.6166, 0.7122], ["B", 0.2313, 0.3398, 0.5407], ["O", 0.1155, 0.4219, 0.6881], ["O", 0.2896, 0.2051, 0.7681], ["O", 0.5671, 0.2373, 0.9651], ["O", 0.6571, 0.6397, 0.9798], ["B", 0.3543, 0.1748, 0.5188], ["B", 0.0044, 0.4174, 0.8873], ["O", 0.7863, 0.0093, 0.5685], ["O", 0.6467, 0.0605, 0.4765], ["O", 0.9829, 0.5254, 0.4985], ["B", 0.2053, 0.3191, 0.8767], ["O", 0.2595, 0.7058, 0.5582], ["Ge", 0.1375, 0.7607, 0.724], ["B", 0.3301, 0.6112, 0.7441], ["B", 0.3969, 0.372, 0.9087], ["Ge", 0.6589, 0.9643, 0.6004], ["O", 0.0904, 0.0818, 0.5833], ["O", 0.6177, 0.467, 0.7172], ["O", 0.0726, 0.3179, 0.631], ["O", 0.6983, 0.0128, 0.9646], ["O", 0.4592, 0.359, 0.6868], ["O", 0.6533, 0.0899, 0.8505], ["B", 0.5973, 0.7785, 0.8559], ["O", 0.698, 0.948, 0.6479], ["O", 0.0395, 0.8406, 0.7542], ["O", 0.5393, 0.6463, 0.5389], ["B", 0.758, 0.9019, 0.548], ["B", 0.2804, 0.6578, 0.4549], ["O", 0.2274, 0.5328, 0.9638], ["O", 0.2915, 0.4031, 0.8887], ["O", 0.6196, 0.5979, 0.4778], ["B", 0.4094, 0.2261, 0.7602], ["Ge", 0.6707, 0.901, 0.4777], ["O", 0.378, 0.3627, 0.4049], ["O", 0.9129, 0.4352, 0.9134], ["O", 0.3066, 0.0513, 0.5912], ["B", 0.1564, 0.3573, 0.657], ["O", 0.5229, 0.0585, 0.927], ["O", 0.1618, 0.917, 0.6205], ["B", 0.7254, 0.4732, 0.6308], ["O", 0.1211, 0.4033, 0.5409], ["B", 0.0724, 0.9473, 0.8795], ["O", 0.0791, 0.7624, 0.9667], ["B", 0.1605, 0.0796, 0.4384], ["Ge", 0.9961, 0.9957, 0.7528], ["B", 0.1569, 0.5189, 0.7088], ["O", 0.2472, 0.7262, 0.6403], ["O", 0.2554, 0.6653, 0.4929], ["O", 0.0899, 0.3285, 0.8916], ["O", 0.3668, 0.3617, 0.992], ["O", 0.9154, 0.2243, 0.6877], ["B", 0.8969, 0.5264, 0.8396], ["O", 0.7905, 0.8796, 0.5112], ["Ge", 0.3564, 0.5917, 0.9404], ["B", 0.5607, 0.0155, 0.8398], ["O", 0.2733, 0.8733, 0.5154], ["B", 0.2037, 0.1192, 0.7746], ["O", 0.2322, 0.2312, 0.8504], ["O", 0.8876, 0.0274, 0.7179], ["O", 0.281, 0.7277, 0.7449], ["B", 0.5428, 0.196, 0.926], ["O", 0.4251, 0.6723, 0.9891], ["O", 0.6973, 0.8754, 0.43], ["O", 0.4761, 0.1397, 0.7397], ["B", 0.6294, 0.1113, 0.4411], ["O", 0.5248, 0.0523, 0.5946], ["O", 0.143, 0.0504, 0.8756], ["O", 0.2235, 0.9311, 0.9613], ["O", 0.2398, 0.2286, 0.5228], ["B", 0.3695, 0.2862, 0.6719], ["O", 0.4478, 0.052, 0.8284], ["O", 0.9998, 0.5485, 0.4278], ["O", 0.548, 0.3992, 0.5642], ["B", 0.6509, 0.0292, 0.6749], ["B", 0.4139, 0.9884, 0.5958], ["O", 0.2715, 0.5157, 0.7255], ["O", 0.7977, 0.4384, 0.9689], ["B", 0.588, 0.9793, 0.9478], ["O", 0.8414, 0.4387, 0.6404], ["O", 0.5317, 0.0192, 0.6857], ["B", 0.1838, 0.0184, 0.5983], ["Ge", 0.561, 0.5525, 0.5787], ["O", 0.3193, 0.7158, 0.9124], ["O", 0.5343, 0.0729, 0.4185], ["B", 0.5743, 0.6814, 0.5034], ["B", 0.4462, 0.3432, 0.5506], ["O", 0.4274, 0.8641, 0.6011], ["B", 0.5682, 0.4191, 0.6844], ["O", 0.3736, 0.163, 0.6795]]}, "definitions": "The barrier for holes is the channel's valence edge less the insulator's, and that for electrons is the insulator's conduction edge less the channel's. By our own rule, the glass's valence edge passes over one filled level for every 20 anions, which in oxides usually puts it 0.2 to 0.7 eV under the highest, and with nitrogen can put it further. Its conduction edge passes over up to as many empty levels that are spread over fewer than ten atoms.", "notes_on_the_results": {"why_null": "Most of this design's stacks have no gap, so charge can cross their interfaces and pin the line-up. The mean barriers are left null, as are those of each stack with no gap."}, "run_times": ["r²SCAN and HSE06 on the channel's crystal in our DFT code (8 atoms): 26 s on 16 vCPUs (Intel Xeon).", "melt, quench and vibrations of the glass with PET-MAD, 6 runs (130 atoms): 2,185 to 4,788 s each on 4 vCPUs (AMD EPYC, Intel Xeon).", "r²SCAN relaxation of the glass in our DFT code, 6 runs (130 atoms): 280 to 979 s each on 16 vCPUs (AMD EPYC, Intel Xeon).", "levels of the glass in our DFT code, once with HSE06 and twice with dielectric-dependent PBE0, 6 runs (130 atoms): 328 to 1,250 s each on 16 vCPUs (AMD EPYC, Intel Xeon).", "melt and quench of the insulator on the channel with PET-MAD, 10 runs (247 atoms): 1,044 to 1,626 s each on 16 vCPUs (AMD EPYC).", "r²SCAN relaxation of the stack in our DFT code, 10 runs (247 atoms): 166 to 711 s each on 16 vCPUs (AMD EPYC, Intel Xeon)."]}